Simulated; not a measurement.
{"formula": "Mg3ZnBr8", "space_group": "R-3m", "property": "effective masses", "method": {"name": "r²SCAN+rVV10 without spin–orbit coupling or phonons, as the bare bands' conductivity masses, averaged over each edge's carriers at 300 K", "program": "The DFT code and BoltzTraP2 26.3.1", "known_error": "In our tests against HSE06 with spin–orbit coupling, r²SCAN's mean masses were 8% off for the electrons of 12 semiconductors and 13% off for the holes of nine, which were mostly too light."}, "notes": ["A carrier's mass is the harmonic mean over directions.", "The distance to the next band is the least at one k-point, among the states within 0.1 eV of the edge.", "The remaining notes are on the crystal's structure and ground state.", "The gap of a halide in r²SCAN+rVV10 is typically 25 to 35% too narrow, by our tests."], "structure": {"cell": {"a": 7.606, "c": 18.804}, "sites": [["Mg", "9d", 0.5, 0, 0.5], ["Zn", "3b", 0, 0, 0.5], ["Br", "6c", 0, 0, 0.2466], ["Br", "18h", 0.1643, 0.8357, 0.5793]], "relaxed_in": "r²SCAN+rVV10", "starting_structure": "a calculated one from the Alexandria database"}, "values": {"electron_mass_mₑ": 0.43, "electron_masses_by_direction_mₑ": {"in the ab plane": 0.38, "along c": 0.54}, "electron_density_of_states_mass_mₑ": 0.42, "effective_density_of_conduction_states_at_300_K_per_cm3": 6.8e+18, "conduction_bottom_at": "Γ", "distance_to_the_next_conduction_band_eV": 1.54, "hole_mass_mₑ": 2.8, "hole_masses_by_direction_mₑ": {"in the ab plane": 4.5, "along c": 1.6}, "hole_density_of_states_mass_mₑ": 9.1, "effective_density_of_valence_states_at_300_K_per_cm3": 6.9e+20, "valence_top_at": "Γ", "distance_to_the_next_valence_band_eV": 0.0}, "ground_state": {"method": "r²SCAN+rVV10", "program": "dft", "energy_above_hull_meV_per_atom": 14, "magnetic_order": "none"}, "notes_on_the_results": {"notes": ["The remaining notes are on the crystal's structure and ground state.", "The crystal's relaxation began in space group C2/m with 12 atoms in the primitive cell, and ended within 0.03 Å of the higher symmetry of space group R-3m."]}, "run_times": {"this_property": ["r²SCAN+rVV10 single point with band energies, 6 runs (12 atoms, 3×3×3 k-mesh): from 6 s (bands at 57 k-points) to 13 s (bands at 320 k-points) on 16 vCPUs (AMD EPYC), summing to 55 s.", "BoltzTraP2, band interpolation and Boltzmann transport (12 atoms, 9 bands, 726 irreducible k-points): 30 s on 4 vCPUs (AMD EPYC).", "Together these used 17 vCPU-minutes."]}}